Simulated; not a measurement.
{"formula": "K8In11", "space_group": "R-3c", "property": "orbital make-up of the electronic states", "method": {"name": "r²SCAN, with Löwdin's projections of the states", "program": "our DFT code", "known_error": "In our tests on 61 crystals, our DFT code and VASP agreed within 0.05 eV on a centre and 1 point on a share nine times in ten, but another choice of orbitals often changes a share by 10 to 60% of itself, and typically moves a centre by 0.1 eV, or by 0.3 for an early metal's d and 0.7 for a metal's p."}, "notes": ["Our DFT code projects the states on free atoms' orbitals, made orthogonal by Löwdin's method, and our own script averages over energy, so counts and shares are approximate.", "A shell's centre is the mean energy of the middle 80% of its filled states, over all its element's atoms, and its marks are the means around their 10% and 90% points. Its count includes its share of the bonds, so a formally empty shell has one too.", "Energies are from the Fermi level, and states are counted down to −17 eV. A shell may have gaps between its marks, so its centre is a mean and needn't be a level. Weight in a distant band can pull a mark far out, and the centre too.", "Densities of states are of both spins, and are converged to about 5%, except beside narrow peaks and in dips. Those at the Fermi level are averaged over about 0.1 eV, so beside a steep edge they take in its tail.", "The empty d shell of K isn't projected on, though those of Ca, Sr and Ba are. So the other atoms' figures take in part of that weight, and can read up to about a fifth higher than they would beside one of those three.", "The rest of the states lies in shells that aren't named, such as most elements' outer s, or in no orbital, as between the atoms. Most metals' empty p shells aren't projected on, so their neighbours' counts and shares take in part of that weight.", "These states are calculated without spin–orbit coupling, which would split In 5p."], "structure": {"cell": {"a": 10.021, "c": 50.842}, "sites": [["K", "12c", 0, 0, 0.0795], ["K", "36f", 0.0307, 0.2968, 0.1451], ["In", "12c", 0, 0, 0.2003], ["In", "18e", 0.7923, 0, 0.25], ["In", "36f", 0.01, 0.2941, 0.2196]], "relaxed_in": "r²SCAN", "starting_structure": "a calculated one from the Materials Project"}, "values": {"filled_shells": {"K 3p": {"electrons_per_atom": 6.0, "centre_eV": -15.9, "lower_mark_eV": -16.0, "upper_mark_eV": -15.8}, "In 5s": {"electrons_per_atom": 1.3, "centre_eV": -5.09, "lower_mark_eV": -8.1, "upper_mark_eV": -2.2}, "In 5p": {"electrons_per_atom": 2.1, "centre_eV": -2.43, "lower_mark_eV": -6.8, "upper_mark_eV": -1.0}}, "states_at_the_fermi_level_per_eV_per_atom": 0.43, "mean_states_per_eV_per_atom_in_ranges_from_the_fermi_level": {"−1.5 to 0 eV": 0.45, "−0.3 to 0 eV": 0.17, "0 to 0.3 eV": 0.45, "0 to 1.5 eV": 0.53}, "shares_at_the_fermi_level_percent": {"In 5p": 71, "In 5s": 7, "the rest": 22}, "states_at_the_fermi_level_per_eV_per_atom_of_its_element": {"In 5s": 0.053, "In 5p": 0.53}}, "ground_state": {"method": "r²SCAN", "program": "our DFT code", "energy_above_hull_meV_per_atom": 0, "magnetic_order": "none"}, "notes_on_the_results": {"notes": ["Within 1.5 eV of the Fermi level the density of states, per eV and atom and averaged over about 0.1 eV, is highest (1.20) at −1.40 eV. It stays above half of that from −1.78 to −1.07 eV, which reaches beyond those 1.5 eV. Unaveraged, it is under 0.002, as in a gap or a very light band, from about −0.79 to −0.29 eV.", "The remaining notes are on the crystal's structure and ground state.", "The ground state's Fermi level lies about 0.3 eV above a gap of about 0.5 eV, with 2 electrons between them for every 38 atoms."]}, "run_times": {"this_property": ["Our DFT code, r²SCAN single point with density of states (38 atoms, 4×4×4 k-mesh, 8×8×8 k-mesh for the density of states): 8.8 min on 16 vCPUs (AMD EPYC)."]}}